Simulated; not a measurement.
{"formula": "Sr2ZrIrO6", "space_group": "I4/m", "property": "vacancy", "of": {"defect": "Zr vacancy", "charge": 0}, "method": {"name": "r²SCAN supercell, relaxed in a fixed cell", "program": "our DFT code", "known_error": "In 25 pure metals the vacancy's energy was 0.3 eV from the measured one on average and up to 1.1 eV off; no alloy or metallic compound was checked, and of magnetic compounds only two oxides, whose O vacancies were 0.3 and 0.9 eV too high."}, "notes": ["It is in a ferromagnetic supercell of 60 atoms that repeats every 9.8 Å.", "In the compound the chemical potential of Zr is at most its element's, and wherever it is lower, the vacancy costs less by as much.", "The values leave out spin–orbit coupling.", "The remaining notes are on the crystal's structure and ground state.", "Without a U, r²SCAN can turn an insulating oxide or halide with moments into a metal.", "The magnetic orders were compared without spin–orbit coupling, which is strong on Ir, and can change which is lowest.", "r²SCAN can give a metal moments that are too large, or that the real one lacks, and can choose the wrong order."], "caution": "The crystal's structure or ground state is in some doubt; see the notes after the results.", "structure": {"cell": {"a": 5.663, "c": 8.141}, "sites": [["Sr", "4d", 0, 0.5, 0.25], ["Zr", "2a", 0, 0, 0], ["Ir", "2b", 0, 0, 0.5], ["O", "4e", 0, 0, 0.2538], ["O", "8h", 0.2142, 0.2959, 0]], "relaxed_in": "r²SCAN", "starting_structure": "a calculated one, made by putting other elements into a structure from the Materials Project or the Crystallography Open Database and relaxing it with the learned potential PET-OMat"}, "values": {"formation_energy_with_its_atom_put_in_its_element_eV": 9.57, "the_same_with_no_atom_moved_eV": 11.97, "element_as": "ω-Zr (space group P6/mmm, lower in r²SCAN than its usual form)", "change_of_net_moment_muB": 4.0}, "ground_state": {"method": "r²SCAN", "program": "our DFT code", "energy_above_hull_meV_per_atom": 0, "magnetic_order": "ferromagnetic"}, "repeats": [{"of": "a vacancy", "report": ["Vacancy of Zr, by VASP in r²SCAN, with the atoms where our DFT code left them: 9.57 eV, against ω-Zr (space group P6/mmm, lower in r²SCAN than its usual form). It changes the crystal's net moment by +4.03 μB.", "It ran on the relaxation's k-points, where it gave 9.56 eV, and takes the first calculation's correction for finer ones. Its own bands weren't checked for crowding by electrons or holes.", "The repeat keeps the first calculation's atoms and supercell, so it doesn't show whether a lower form was missed, or test the supercell's size."]}], "notes_on_the_results": {"notes": ["Relaxing moves the nearest atoms: 6 O by 0.13 Å outwards on average.", "A learned potential (PET-OMat) gave DFT its first guess, and found no other low minimum by pushing the atoms around this vacancy. From the undistorted crystal, DFT reached the same energy.", "The remaining notes are on the crystal's structure and ground state.", "The Ir ions lie on a symmetry axis and, by a rough count from the net moment, may have their d level partly filled. Uniform strains that split it led to no clearly lower state, but no run started from a Jahn–Teller distortion that alternates from ion to ion. So r²SCAN could have missed a gap that needs such a distortion, or an order of the orbitals or charges.", "Spin–orbit coupling takes the ground state's largest spin moment from 0.46 to 0.15 μB."]}, "run_times": {"this_property": ["The learned potential PET-OMat, relaxations of a supercell with a vacancy (59 atoms, 1 defect position): 61 s on 16 vCPUs (AMD EPYC).", "Our DFT code, r²SCAN relaxation in a fixed cell, 3 runs (3×3×3 k-mesh, spin-polarised): from 64 s (60 atoms, 5 steps) to 2.1 min (59 atoms, 7 steps) on 16 vCPUs (AMD EPYC), summing to 4.3 min.", "Our DFT code, r²SCAN single point, 4 runs (spin-polarised): from 36 s (59 atoms, 3×3×3 k-mesh) to 7.3 min (60 atoms, 210 k-points) on 16 vCPUs, summing to 16 min.", "Our DFT code, r²SCAN single point (10 atoms, 162 k-points, spin-polarised): 14 s on 4 vCPUs (AMD EPYC).", "Together these used 5.8 vCPU-hours.", "Its runs, timed or not, include those on the perfect crystal, but not any shared ones behind its element's energy."]}}